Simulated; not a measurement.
{"formula": "Nd2Te3", "space_group": "Pnma", "property": "relaxed structure and ground state", "method": {"name": "RPBE", "program": "our DFT code", "in_general": "The crystal is relaxed with density functional theory in our DFT code, a plane-wave PAW code, using RPBE, a GGA functional, with spin. DFT starts from a learned potential's guess (PET-MAD or PET-OMat) where that lies near the starting structure, and from the starting structure too where the guess goes far. A few collinear magnetic orders are tried wherever a moment survives, and the relaxation keeps the starting symmetry unless such an order lowers it. All this is at 0 K, for perfectly ordered crystals, without zero-point energy, spin–orbit coupling, a Hubbard U or long-range dispersion forces.", "caveats": ["Holding 4f in the core can leave false steps in formation energy against La and Lu, which keep it in the valence. We haven't measured them in RPBE. A frozen 4f shell overstates the lanthanides' contraction. In our r²SCAN tests against measured cells, insulators' volumes were typically 2% too large with Pr or Nd and 1 to 2% too small with Dy to Tm, against 0.5% too large with Y, La or Lu.", "Spin–orbit coupling, which is left out, may narrow or close this gap. In our tests on 257 tellurides, pooled over methods from PBE and r²SCAN to hybrids and G₀W₀, it took 0.2 eV off the gap in the median, and up to 0.6.", "Our PAW files hold the 4f electrons of Nd in the core, as those of a trivalent ion, so its 4f moments and levels are left out unless a method treats that shell by name."]}, "notes": ["Nd is calculated as trivalent, with its 4f electrons held in the core, so their moment and levels are left out. Its PAW file is pslibrary's, regenerated by Quantum ESPRESSO 7.5's atomic code with an added f projector that was set by agreement with VASP.", "Holding 4f in the core can leave false steps in formation energy against La and Lu, which keep it in the valence. We haven't measured them in RPBE. A frozen 4f shell overstates the lanthanides' contraction. In our r²SCAN tests against measured cells, insulators' volumes were typically 2% too large with Pr or Nd and 1 to 2% too small with Dy to Tm, against 0.5% too large with Y, La or Lu."], "structure": {"cell": {"a": 12.475, "b": 4.48, "c": 12.214}, "sites": [["Nd", "4c", 0.0159, 0.25, 0.1878], ["Nd", "4c", 0.1957, 0.25, 0.4985], ["Te", "4c", 0.1187, 0.25, 0.944], ["Te", "4c", 0.2749, 0.25, 0.1956], ["Te", "4c", 0.4575, 0.25, 0.8764]], "relaxed_in": "RPBE", "starting_structure": "a measured one from the Crystallography Open Database", "before_relaxation": {"space_group": "Pnma", "cell": {"a": 12.186, "b": 4.387, "c": 11.869}, "sites": [["Nd", "4c", 0.0153, 0.25, 0.1876], ["Nd", "4c", 0.196, 0.25, 0.4993], ["Te", "4c", 0.1196, 0.25, 0.9431], ["Te", "4c", 0.274, 0.25, 0.2], ["Te", "4c", 0.4562, 0.25, 0.8764]]}}, "values": {"volume_Å3_per_atom": 34.13, "density_g_per_cm3": 6.53, "formation_energy_eV_per_atom": -1.441, "band_gap_eV": 0.1, "least_direct_gap_eV": 0.1, "magnetic_order_without_4f_moments": "none"}, "measured": ["Measured at 153 K: a = 12.186 Å, b = 4.387 Å and c = 11.869 Å (Ijjaali and Ibers, Acta Crystallographica C, 2002; COD 2012921). The relaxed volume is 7.6% larger. In the measured cell, the relaxed fractional coordinates put every atom within 0.06 Å of its measured place."], "notes_on_the_results": {"notes": ["Relaxed Nd₂Te₃: space group Pnma, 20 atoms in the primitive cell, 34.13 Å³ per atom, 6.53 g/cm³", "Neighbours: Nd1 has 7 Te (5 at 3.23, 1 at 3.24 and 1 at 3.33 Å). Nd2 has 8 Te (7 at 3.29 to 3.34 and 1 at 3.83 Å). Te1 has 5 Nd (2 at 3.23, 1 at 3.24 and 2 at 3.29 Å). Te2 has 5 Nd (4 at 3.23 to 3.33 and 1 at 3.83 Å). Te3 has 5 Nd (2 at 3.23, 2 at 3.30 and 1 at 3.34 Å).", "Formation energy: −1.441 eV per atom, from double hcp Nd (space group P6_3/mmc) and trigonal Te (space group P3_121).", "Magnetism: no moments. No lower state came from starting with parallel spins. Nd's 4f moment is left out, since its 4f electrons are held in the core.", "Band gap (RPBE): 0.10 eV, direct, at Γ. Spin–orbit coupling, which is left out, may narrow or close this gap. In our tests on 257 tellurides, pooled over methods from PBE and r²SCAN to hybrids and G₀W₀, it took 0.2 eV off the gap in the median, and up to 0.6."]}, "run_times": {"this_calculation": ["The learned potential PET-OMat, first guess at the structure, which DFT may not use (20 atoms): 19 s on 4 vCPUs (Intel Xeon).", "Our DFT code, RPBE single point, 4 runs (20 atoms): from 22 s (48 k-points, light settings) to 79 s (48 k-points, spin-polarised, light settings) on 4 vCPUs (AMD EPYC), summing to 3.5 min.", "Our DFT code, RPBE single point (20 atoms, 126 k-points): 23 s on 16 vCPUs (Intel Xeon).", "Our DFT code, RPBE relaxation (20 atoms, 84 k-points, 8 steps): 2.3 min on 16 vCPUs (Intel Xeon).", "Our DFT code, RPBE single point with band energies (20 atoms, 84 k-points, bands at 74 k-points): 34 s on 16 vCPUs (AMD EPYC).", "Our DFT code, RPBE single point with band energies (20 atoms, 84 k-points, bands at 4 k-points): 52 s on 4 vCPUs (Intel Xeon).", "Together these used 71 vCPU-minutes."]}}